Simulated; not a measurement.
{"formula": "La5AgSe8", "space_group": "I-4", "property": "Seebeck coefficient against doping and temperature", "of": {"carriers": "holes"}, "method": {"name": "Boltzmann equation at a constant relaxation time, on r²SCAN's bands with spin–orbit coupling and without rVV10", "program": "The DFT code and BoltzTraP2 26.3.1", "known_error": "In our only tests with gaps over 1 eV in r²SCAN, on three oxides and TiCoSb, whose gaps reach 2.2 eV, it fell short of all 14 measured coefficients, typically by a third."}, "notes": ["BoltzTraP2 interpolated the bands from 66 k-points that symmetry leaves distinct, and misses further points near the edges by about 4 meV.", "Each mass is that of one parabolic band with as many holes and the same conductivity or Seebeck coefficient.", "While one sign of carrier conducts, the coefficient depends on how the relaxation time changes with energy, and not on its length. The second set of values has scattering in proportion to the density of states, which in doped crystals missed measurements by more, nearly always falling short, and sometimes had the wrong sign.", "The highest power factor is sought among the dopings of 10¹⁷ to 10²¹ per cm³ that give the coefficient the carriers' own sign, and leave the Fermi level within 0.5 eV of the gap.", "Doping only moves the Fermi level in the static crystal's bands, which is crude at 10²¹ per cm³. Phonon drag and polarons are left out, and whether the crystal can be so doped or so heated isn't calculated.", "The remaining notes are on the crystal's structure and ground state.", "r²SCAN+rVV10 puts Cu's and Ag's filled d levels too high, so such a compound's gap is typically 0.6 to 1.1 eV too narrow, and can close."], "caution": "Some of these results are doubtful; see the notes after them.", "values": {"net_doping_per_cm3": [1e+18, 1e+19, 1e+20, 1e+21], "seebeck_coefficient_microvolt_per_K": {"300 K": [620, 422, 226, 55], "600 K": [682, 484, 286, 92], "900 K": [716, 518, 319, 122]}, "seebeck_coefficient_with_scattering_by_density_of_states_microvolt_per_K": {"300 K": [583, 386, 196, 21], "600 K": [650, 451, 254, 55], "900 K": [684, 486, 287, 88]}, "seebeck_coefficient_by_axis_microvolt_per_K": {"a": {"300 K": [621, 423, 227, 54], "600 K": [682, 483, 285, 89], "900 K": [713, 514, 316, 116]}, "c": {"300 K": [568, 370, 176, 135], "600 K": [722, 524, 336, 206], "900 K": [817, 620, 426, 247]}}, "conductivity_over_relaxation_time_1e18_per_ohm_m_s": {"300 K": [0.02, 0.2, 2.0, 16], "600 K": [0.016, 0.16, 1.6, 12], "900 K": [0.012, 0.12, 1.2, 9.3]}, "conductivity_over_relaxation_time_by_axis_1e18_per_ohm_m_s": {"a": {"300 K": [0.03, 0.3, 2.9, 24], "600 K": [0.024, 0.24, 2.3, 18], "900 K": [0.018, 0.18, 1.7, 13]}, "c": {"300 K": [0.0014, 0.014, 0.12, 0.61], "600 K": [0.001, 0.0099, 0.096, 0.95], "900 K": [0.0011, 0.011, 0.11, 1.1]}}, "undoped_seebeck_coefficient_microvolt_per_K": {"900 K": -243}, "undoped_seebeck_coefficient_with_scattering_by_density_of_states_microvolt_per_K": {"900 K": -723}, "undoped_seebeck_coefficient_by_axis_microvolt_per_K": {"a": {"900 K": -135}, "c": {"900 K": -923}}, "undoped_conductivity_over_relaxation_time_1e18_per_ohm_m_s": {"900 K": 0.0002}, "undoped_conductivity_over_relaxation_time_by_axis_1e18_per_ohm_m_s": {"a": {"900 K": 0.00026}, "c": {"900 K": 8.4e-05}}, "undoped_carriers_of_each_sign_per_cm3": {"900 K": 6300000000000000.0}, "fermi_level_below_the_valence_band_top_eV": {"300 K": [-0.13, -0.07, 0.0, 0.12], "600 K": [-0.31, -0.19, -0.06, 0.1], "900 K": [-0.51, -0.33, -0.15, 0.06]}, "conductivity_mass_in_electron_masses": {"300 K": [1.4, 1.4, 1.4, 1.8], "600 K": [1.7, 1.7, 1.8, 2.3], "900 K": [2.3, 2.3, 2.4, 3.0]}, "seebeck_mass_in_electron_masses": {"300 K": [2.7, 2.7, 2.6, 1.8], "600 K": [2.2, 2.2, 2.1, 1.6], "900 K": [1.9, 1.9, 1.8, 1.5]}, "highest_power_factor_over_relaxation_time_1e10_W_per_m_K2_s": {"300 K": 11, "600 K": 17, "900 K": 18}, "doping_at_that_power_factor_per_cm3": {"300 K": 2e+20, "600 K": 3e+20, "900 K": 4e+20}, "seebeck_coefficient_at_that_power_factor_microvolt_per_K": {"300 K": 167, "600 K": 185, "900 K": 194}, "gap_of_these_bands_eV": 1.68}, "structure": {"cell": {"a": 8.982, "c": 9.111}, "sites": [["Ag", "2a", 0, 0, 0], ["La", "2c", 0, 0.5, 0.25], ["La", "8g", 0.1303, 0.251, 0.6317], ["Se", "8g", 0.0684, 0.3176, 0.955], ["Se", "8g", 0.0777, 0.1806, 0.3138]], "relaxed_in": "r²SCAN+rVV10", "starting_structure": "a calculated one from the Materials Project"}, "ground_state": {"method": "r²SCAN+rVV10", "program": "dft", "energy_above_hull_meV_per_atom": 16, "magnetic_order": "none"}, "notes_on_the_results": {"notes": ["The bands have a gap of 1.68 eV, against a gap of 1.70 eV without spin–orbit coupling. r²SCAN puts empty f bands too low and filled ones too high, so these results would be unreliable if the narrow f bands of La lay near a band edge, which this calculation doesn't tell.", "Within 0.3 eV of their top, the valence bands have maxima at the zone-boundary point k = (0.5, 0.5, 0) (2 valleys), at Γ (one valley, 0.14 eV lower), at the zone-boundary point k = (0, 0, 1) (one valley, 0.18 eV lower), at Γ (one valley, 0.19 eV lower) and further off at other points. Here k is in the reciprocal axes of the conventional cell. Valleys with a barrier of under 15 meV between them count as one.", "The undoped values hang on the gap, and the coefficient above all on the assumption that electrons and holes have the same relaxation time. At 900 K they hold only for a perfect crystal, since a real one's defects can outnumber so few carriers. At 900 K the coefficient can be tens of μV/K off, since the sums count no state over 18 kT from the Fermi level. At 300 and 600 K the gap is too wide for the sums to give them.", "The values without an axis are for grains of all orientations side by side. It can conduct under 5% as well along c as it does at best, so the coefficient there is of little use."]}, "run_times": {"this_property": ["r²SCAN single point, 2 runs (14 atoms): 7 s (3×3×3 k-mesh) and 32 s (108 k-points) on 4 vCPUs.", "r²SCAN single point with band energies, 2 runs (14 atoms, 3×3×3 k-mesh): 9 s (bands at 8 k-points) and 24 s (bands at 45 k-points) on 4 vCPUs.", "r²SCAN+SOC single point with band energies, 3 runs (14 atoms, 3×3×3 k-mesh): from 45 s (bands at 20 k-points) to 1.9 min (bands at 79 k-points) on 16 vCPUs (Intel Xeon), summing to 3.6 min.", "BoltzTraP2, band interpolation and Boltzmann transport (14 atoms, 34 bands, 66 irreducible k-points): 6 s on 4 vCPUs (AMD EPYC).", "BoltzTraP2, band interpolation and search for valleys (14 atoms, 34 bands, 66 irreducible k-points): 3 s on 4 vCPUs (AMD EPYC).", "Together these used 64 vCPU-minutes."]}}